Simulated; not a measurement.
{"conductor": "Nb (bcc)", "boundary": "Σ9 (552)/(-1-12)[1-10] asymmetric tilt boundary", "disorientation_deg": 38.9, "series": ["The resistance of grain boundaries in Nb (bcc): the misorientation of the (114) twin, on other planes through [1-10]", "The resistance of the Σ9 (552)/(-1-12)[1-10] asymmetric tilt boundary in cubic conductors"], "method": "Landauer transmission at zero bias between two semi-infinite perfect crystals, from plane-wave PAW DFT in our DFT code, in r²SCAN, PBEsol and LAK (the meta-GGA of Lebeda, Aschebrock and Kümmel), all on one structure. The junction's potential comes from a slab of 112 atoms, with about 15 Å or more of each crystal, k-points that span 38 Å or more, a Gaussian smearing of 0.1 eV and no search for lower electronic states. Each crystal's potential comes from a bulk run of its own. The plane waves fade out smoothly around 330 eV in r²SCAN, 300 eV in PBEsol and 570 eV in LAK. The conductance per area, G, is averaged over the electrons' energies at 300 K, with the atoms at rest, and is summed over 210 inequivalent k-points in r²SCAN, which the program refined. With G₁ and G₂ the perfect crystals' ballistic conductances, the specific resistance is 1/G − (1/G₁ + 1/G₂)/2, a formula that takes the arriving electrons' directions to be randomised. 1 fΩ m² is 10⁻¹⁵ Ω m². In r²SCAN, PBEsol and LAK we left out the program's second self-consistent run, at 300 K and on refined k-points.", "structure_found_by": "The clean boundary is flat, ordered and at 0 K. 3,745 trials on interatomic potentials, ranked by the learned potential PET-MAD, proposed its forms. r²SCAN relaxed the best in a periodic bicrystal, whose boundaries are about 14 Å apart, and this is the lowest that ended soundly, or the simplest that ties with it. It was then set between two perfect crystals at r²SCAN's lattice, which were held at the offset of that bicrystal's grains, and r²SCAN relaxed the 21 Å between them again, in a slab with about 7 Å or more of each.", "tests": "On 15 ordered grain boundaries in 11 conductors, 25 Å of each crystal in the slab changed the resistance by at most 0.5%. Relaxing a region about 10 Å thicker around each of those boundaries changed its resistance by at most 2%. As a second code, SIESTA with TBtrans repeated 200 of our smaller ordered boundaries in PBEsol, on the same structures and by the same formula. Of those, 95 had a guest, and 183 were drawn at random. It gave no result on 2 more. Our DFT code's whole resistance differed from SIESTA's by a median 1.3%, and by at most 20%.", "lab_check": "This method missed its lab check. As a share of what measured polycrystals show for each boundary crossed, which is itself uncertain by up to twofold, the median resistance of clean coincidence boundaries was about 90% in Al, 20% in Cu and 20% in Ni. Against less certain measurements it was about 50% in Au and 80% in Mo. Aluminium's coherent twin resisted 9 times as much as in its one measurement, in each of two programs. Earlier studies by this method missed too, as real boundaries in bulk metals resisted more than the calculated ones.", "results": {"r²SCAN": {"specific_resistance_fOhm_m2": 0.559, "conductance_per_fOhm_m2": 0.9152, "perfect_crystal's_ballistic_conductance_per_fOhm_m2": {"lower grain": 1.87, "upper grain": 1.88}, "percent_of_channels_reflected": {"lower grain": 50.9, "upper grain": 51.4}, "percent_that_must_reflect_for_want_of_a_channel_at_the_same_wavevector_of_this_cell": {"lower grain": 10.0, "upper grain": 11.0}, "program's_estimate_of_the_k_sum's_error_in_the_conductance_percent": 0.6}, "PBEsol": {"specific_resistance_fOhm_m2": 0.545, "conductance_per_fOhm_m2": 0.9316, "perfect_crystal's_ballistic_conductance_per_fOhm_m2": {"lower grain": 1.89, "upper grain": 1.9}, "percent_of_channels_reflected": {"lower grain": 50.6, "upper grain": 51.0}, "percent_that_must_reflect_for_want_of_a_channel_at_the_same_wavevector_of_this_cell": {"lower grain": 10.0, "upper grain": 11.0}, "program's_estimate_of_the_k_sum's_error_in_the_conductance_percent": 0.6}, "LAK": {"specific_resistance_fOhm_m2": 0.574, "conductance_per_fOhm_m2": 0.897, "perfect_crystal's_ballistic_conductance_per_fOhm_m2": {"lower grain": 1.84, "upper grain": 1.86}, "percent_of_channels_reflected": {"lower grain": 51.2, "upper grain": 51.8}, "percent_that_must_reflect_for_want_of_a_channel_at_the_same_wavevector_of_this_cell": {"lower grain": 10.0, "upper grain": 11.0}, "program's_estimate_of_the_k_sum's_error_in_the_conductance_percent": 0.6}}, "range_across_methods_as_percent_of_their_mean": 5.1, "resistivity_that_one_such_boundary_across_a_line_every_10_nm_would_add_uOhm_cm": {"r²SCAN": 5.59, "PBEsol": 5.45, "LAK": 5.74}, "copper_calculated_likewise": {"boundary": "Σ5 (210)[001] symmetric tilt boundary", "specific_resistance_fOhm_m2": {"r²SCAN": 0.142, "PBEsol": 0.14, "LAK": 0.146}, "this_boundary's_over_that": {"r²SCAN": 3.9, "PBEsol": 3.9, "LAK": 3.9}}, "the_boundary": {"about": "In r²SCAN, for the clean boundary in the periodic bicrystal. A bond joins atoms within 3.99 Å. An atom is disturbed if its neighbours lie, as a root mean square, over a tenth of the shortest bond from their places in either grain.", "lattice_constants_A": [3.303, 3.303, 3.303], "energy_J_m2": 1.225, "excess_volume_A3_per_A2": 0.13, "repeat's_area_A2": 40.1, "the_boundary's_plane_is": "no mirror or glide plane", "disturbed_atoms_per_nm2": 27.4, "net_bonds_missing_per_nm2": 7.5, "shortest_distances_A": {"bicrystal": {"Nb–Nb": 2.47}, "bulk": {"Nb–Nb": 2.86}}}, "its_electrons": {"method": "r²SCAN", "percent_reflected_at_0.15_eV_below_the_Fermi_level_at_it_and_0.15_eV_above": [53, 51, 50], "least_and_most_Bader_charge_e": {"between_the_crystals": {"Nb": [-0.35, 0.23]}, "in_the_lower_crystal": {"Nb": 0.0}}}, "structure": {"repeat_in_the_plane_A": [[4.6718, 0.0, 0.0], [0.0, 8.5826, 0.0]], "lower_crystal": {"fills_the_heights_below_A": 3.637, "vectors_A": [[-4.6718, 0.0, 0.0], [0.0, -8.5826, 0.0], [2.3359, -1.5894, 0.4495]], "atoms_A": [["Nb", 3.504, 9.377, 6.559]]}, "atoms_between_A": [["Nb", 3.504, 1.738, 3.859], ["Nb", 1.168, 0.134, 4.291], ["Nb", 3.504, 7.123, 4.759], ["Nb", 1.168, 5.512, 5.216], ["Nb", 3.504, 3.918, 5.648], ["Nb", 1.168, 2.329, 6.108], ["Nb", 3.504, 0.729, 6.579], ["Nb", 1.168, 7.723, 7.0], ["Nb", 3.504, 6.134, 7.443], ["Nb", 1.168, 4.533, 7.91], ["Nb", 3.504, 2.952, 8.35], ["Nb", 1.168, 1.361, 8.813], ["Nb", 3.504, 8.352, 9.265], ["Nb", 1.168, 6.778, 9.637], ["Nb", 3.504, 5.156, 10.138], ["Nb", 1.168, 3.551, 10.626], ["Nb", 3.504, 2.024, 11.013], ["Nb", 1.168, 0.423, 11.529], ["Nb", 3.504, 7.375, 12.02], ["Nb", 1.168, 5.848, 12.16], ["Nb", 3.504, 4.327, 12.94], ["Nb", 3.504, 1.19, 13.471], ["Nb", 1.168, 2.799, 13.626], ["Nb", 1.168, 8.37, 14.305], ["Nb", 1.168, 5.546, 14.654], ["Nb", 3.504, 7.278, 15.509], ["Nb", 3.504, 4.384, 15.719], ["Nb", 3.504, 1.618, 15.902], ["Nb", 1.168, 3.442, 16.963], ["Nb", 1.168, 0.57, 17.066], ["Nb", 1.168, 6.375, 17.083], ["Nb", 3.504, 8.193, 18.353], ["Nb", 3.504, 5.338, 18.369], ["Nb", 3.504, 2.511, 18.415], ["Nb", 1.168, 4.374, 19.717], ["Nb", 1.168, 1.509, 19.712], ["Nb", 1.168, 7.224, 19.748], ["Nb", 3.504, 0.551, 21.063], ["Nb", 3.504, 6.262, 21.06], ["Nb", 3.504, 3.403, 21.085], ["Nb", 1.168, 5.31, 22.402], ["Nb", 1.168, 2.435, 22.411], ["Nb", 1.168, 8.168, 22.427], ["Nb", 3.504, 4.363, 23.777], ["Nb", 3.504, 1.498, 23.763], ["Nb", 3.504, 7.227, 23.775]], "upper_crystal": {"fills_the_heights_above_A": 24.442, "vectors_A": [[0.0, -2.8609, 0.0], [4.6718, 0.0, 0.0], [-2.3359, -0.9536, 1.3486]], "atoms_A": [["Nb", -1.168, 6.255, 21.07]]}}, "run_times": ["r²SCAN relaxation between two leads, in our DFT code (77 atoms): 150 s on 32 vCPUs (AMD EPYC 9755).", "r²SCAN transmission in our DFT code (112 atoms): 52 s on one H100.", "PBEsol transmission in our DFT code (112 atoms): 57 s on one H100.", "LAK transmission in our DFT code (112 atoms): 66 s on one H100."]}